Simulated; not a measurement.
{"formula": "NaSH", "space_group": "P2_1/m", "property": "refractive index and optical absorption", "method": {"name": "r²SCAN by independent particles, moved to HSE06's gap, without excitons, local fields, phonons or spin–orbit coupling", "program": "dft", "known_error": "In our tests on 54 crystals with direct gaps over 1.2 eV, it missed the refractive index measured below the gap by 3% on average, while Abbe numbers were about a quarter too high, and absorption near the edge was often only half the measured."}, "notes": ["The remaining notes are on the crystal's structure and ground state.", "The gap in r²SCAN is typically 20 to 30% too narrow, by our tests."], "structure": {"cell": {"a": 3.916, "b": 4.448, "c": 5.937, "beta": 99.85}, "sites": [["Na", "2e", 0.2374, 0.25, 0.2669], ["H", "2e", 0.5482, 0.25, 0.8965], ["S", "2e", 0.244, 0.25, 0.7513]], "relaxed_in": "r²SCAN", "starting_structure": "a calculated one from the Materials Project"}, "values": {"refractive_index_at_long_wavelengths": 1.8, "electronic_permittivity": 3.25, "refractive_index_at_589_nm": 1.85, "refractive_index_at_589_nm_by_polarisation": {"at 8° from c": 1.85, "along b": 1.85, "nearly perpendicular to the bc plane": 1.86}, "birefringence_at_long_wavelengths": 0.022, "birefringence_at_589_nm": 0.014, "abbe_number": 25, "onset_of_direct_absorption_at_1_per_μm_eV": 4.45, "onset_above_band_gap_eV": 0.04, "onset_of_direct_absorption_at_10_per_μm_eV": 5.26, "direct_absorption_at_589_nm_per_μm": 0, "efficiency_of_an_ideal_solar_cell_0.5_μm_thick_by_direct_absorption_percent": 0.0}, "ground_state": {"method": "r²SCAN", "program": "dft", "energy_above_hull_meV_per_atom": 0, "magnetic_order": "none"}, "notes_on_the_results": {"notes": ["Every transition is moved up by 0.45 eV, which makes the least direct gap 4.42 eV, as in HSE06. That is also its band gap.", "The transition across r²SCAN's least direct gap, at Γ, is allowed: its Kane energy 2|p|²/m is 3.05 eV, as a mean over polarisations. Another strong transition lies only 0.04 eV higher, and isn't counted.", "Some polarisation reaches 1 per μm at 4.42 eV, and at 5.42 eV all of them do, a spread of 1.00 eV. The first polarisation lies at 30° from c and the last at 41° from a, 89° apart.", "Up to 11 eV, the mean ε₂, smoothed, has peaks of 4.6 at 6.5 eV, 4.0 at 7.6 eV, 4.9 at 8.9 eV and 5.3 at 10.1 eV.", "The onsets share the error of HSE06's gap. In our tests on crystals other than halides to which it gave 4 to 6 eV, HSE06 missed 14 measured band gaps by 0.4 eV on average, nearly always too narrow, and 28 edges of absorption by as much, either way."]}, "run_times": {"this_property": ["HSE06 single point with band energies (6 atoms, 60 k-points, bands at 5 k-points): 7 s on 16 vCPUs (AMD EPYC).", "r²SCAN single point with independent-particle optics, 2 runs (6 atoms, 168 k-points): 4 s (1 k-point for the optics, 12 empty bands) and 53 s (22 empty bands) on 4 vCPUs (AMD EPYC).", "Together these used 5.7 vCPU-minutes."]}}